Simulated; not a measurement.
{"formula": "K3Ca2NbO6", "space_group": "C2/m", "property": "effective masses", "method": {"name": "r²SCAN without spin–orbit coupling or phonons, as the bare bands' conductivity masses, averaged over each edge's carriers at 300 K", "program": "The DFT code and BoltzTraP2 26.3.1", "known_error": "We have no test on bands as narrow as its holes', whose masses depend strongly on the functional, and whose real carriers often hop as small polarons, while in our tests the electrons' masses of 12 semiconductors were 8% off HSE06's."}, "notes": ["A carrier's mass is the harmonic mean over directions.", "The distance to the next band is the least at one k-point, among the states within 0.1 eV of the edge.", "Coordinates of k are in the reciprocal axes of the conventional cell.", "The remaining notes are on the crystal's structure and ground state.", "In a wide-gap oxide of Ti, V, Nb, Ta, Mo or W, the gap in r²SCAN is typically 0 to 15% below the measured edge of absorption, by our tests."], "values": {"electron_mass_mₑ": 1.3, "electron_masses_by_direction_mₑ": {"at 7° from [101]": 0.99, "along b": 1.3, "along [10−1]": 1.7}, "electron_density_of_states_mass_mₑ": 1.7, "effective_density_of_conduction_states_at_300_K_per_cm3": 5.5e+19, "conduction_bottom_at": "zone-boundary point k = (0, 1, 0)", "distance_to_the_next_conduction_band_eV": 0.27, "hole_mass_mₑ": 4.7, "hole_masses_by_direction_mₑ": {"at 6° from a": 3.3, "along b": 4.3, "at 6° from the normal to the ab plane": 10}, "hole_density_of_states_mass_mₑ": 13, "effective_density_of_valence_states_at_300_K_per_cm3": 1.2e+21, "valence_top_at": "near k = (0.1, 1, 0.34)", "distance_to_the_next_valence_band_eV": 0.0}, "structure": {"cell": {"a": 5.828, "b": 10.083, "c": 6.396, "beta": 107.73}, "sites": [["K", "2a", 0, 0, 0], ["K", "4g", 0, 0.3307, 0], ["Ca", "4h", 0, 0.1665, 0.5], ["Nb", "2d", 0, 0.5, 0.5], ["O", "4i", 0.2721, 0, 0.6849], ["O", "8j", 0.2068, 0.3548, 0.6844]], "relaxed_in": "r²SCAN", "starting_structure": "a calculated one from the Alexandria database"}, "ground_state": {"method": "r²SCAN", "program": "dft", "energy_above_hull_meV_per_atom": 15, "magnetic_order": "none"}, "run_times": {"this_property": ["r²SCAN single point with band energies, 2 runs (12 atoms, 60 k-points): 13 s (bands at 88 k-points) and 13 s (bands at 1 k-point) on 4 vCPUs.", "r²SCAN single point with band energies, 4 runs (12 atoms, 60 k-points): from 10 s to 18 s (both of those: bands at 320 k-points) on 16 vCPUs, summing to 64 s.", "BoltzTraP2, band interpolation and Boltzmann transport (12 atoms, 9 bands, 598 irreducible k-points): 8 s on 4 vCPUs (AMD EPYC).", "Together these used 19 vCPU-minutes."]}}